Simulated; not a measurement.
{"material": "amorphous Y₀.₆Hf₀.₄O₁.₇ on GaN", "family": "amorphous insulators on GaN and silicon carbide", "design": {"channel": "GaN", "host": "Y", "guest": "Hf", "share": 0.4, "nitrogen": 0}, "what": "one periodic stack of amorphous Y₀.₆Hf₀.₄O₁.₇ and GaN(0001), with two interfaces", "formula": "Ga120Hf16Y24H18N120O77", "method": "Quenched from the melt with the learned potential PET-MAD, and partly relaxed in r²SCAN with the channel's inner planes held. The barriers use this stack's line-up, HSE06 edges for the channel, and dielectric-dependent PBE0 edges for the vibrating glass. The channel is two mirrored halves, whose backs are capped with hydrogen and face each other across a gap.", "check_against_measurements": {"summary": "Barriers for holes were compared with 18 photoemission values from three groups, mostly of simple oxides on GaN. A change of insulator within one group's values was 0.63 eV off, against 1.03 eV for predicting no change, but among the metal oxides alone it was hardly better than predicting no change. Barriers for electrons failed the same check (1.6 eV off, no better than no change), and oxynitrides, the interface's own dipole and the other properties are unchecked.", "properties": {"barrier for holes": {"bar": "missed, with an error in a change of 0.63 eV, where 0.5 was allowed and predicting no change gives 1.03", "least_change_taken_as_resolved": "0.65 eV"}}, "failed": {"barrier for electrons": "an error in a change of 1.63 eV, against a bar of 0.50 and 1.60 for predicting no change"}}, "known_limit": "Against 12 measured cases on GaN and SiC, ten of this method's conduction edges were within about 0.8 eV, as often high as low. MgO's was about 3 eV too low, and that of an oxide of Al and Ti 1.5 eV too high. So a change in the barrier for electrons between insulators was no better than predicting none.", "caveats": ["By our own rule, a cell is partly crystallised if its cations' strongest Bragg peak is over half a perfect crystal's. Glassy ones have 0.15 to 0.4 of it, and some lie between.", "The hybrid's gaps of these glasses can miss those of real films by about 2 eV either way. Silica's is 9.9 eV against a measured 8.9 (Afanas'ev and Stesmans, 2000), and MgO's barriers on GaN are 2.3 eV for holes and 0.1 for electrons, against a measured 1.2 and 2.8 (Supardan and colleagues, 2019)."], "quench_ps": 13.8, "partly_crystallised": false, "strongest_bragg_peak_of_the_cations": 0.375, "barriers_ev": {"electrons": 2.072, "holes": 0.769}, "r2scan_gap_at_one_k_point_ev": 2.372, "largest_force_left_ev_angstrom": 0.097, "structure_from_learned_potential": {"lattice_angstrom": [[9.567, 5.524, 0.0], [-9.567, 5.524, 0.0], [0.0, 0.0, 45.779]], "sites_fractional": [["Ga", 0.0015, 0.499, 0.6051], ["Ga", 0.1637, 0.8366, 0.6147], ["Ga", 0.9963, 0.0051, 0.6139], ["Ga", 0.1747, 0.3379, 0.6134], ["Ga", 0.3411, 0.6711, 0.6133], ["Ga", 0.3325, 0.1646, 0.6145], ["Ga", 0.5038, 0.4969, 0.6093], ["Ga", 0.6683, 0.8329, 0.617], ["Ga", 0.4998, 0.9988, 0.6117], ["Ga", 0.6662, 0.3294, 0.6101], ["Ga", 0.8348, 0.6651, 0.6144], ["Ga", 0.8331, 0.1686, 0.6128], ["N", 0.1697, 0.6699, 0.6007], ["N", 0.3302, 0.997, 0.5991], ["N", 0.1668, 0.1688, 0.5994], ["N", 0.3373, 0.5037, 0.5985], ["N", 0.5044, 0.8335, 0.599], ["N", 0.4975, 0.3269, 0.5975], ["N", 0.6713, 0.6676, 0.5995], ["N", 0.8302, 0.0004, 0.5995], ["N", 0.6669, 0.1644, 0.5975], ["N", 0.8352, 0.5003, 0.5978], ["N", 0.9976, 0.8352, 0.6004], ["N", 0.0056, 0.3341, 0.5985], ["Ga", 0.1695, 0.6697, 0.5559], ["Ga", 0.333, 0.0002, 0.5565], ["Ga", 0.1668, 0.1666, 0.5567], ["Ga", 0.3333, 0.5004, 0.5559], ["Ga", 0.5019, 0.8336, 0.5565], ["Ga", 0.4985, 0.3313, 0.5554], ["Ga", 0.6681, 0.6684, 0.5566], ["Ga", 0.8323, 0.9991, 0.5569], ["Ga", 0.6667, 0.1657, 0.5555], ["Ga", 0.8319, 0.5006, 0.5549], ["Ga", 0.9996, 0.8339, 0.557], ["Ga", 0.0006, 0.3311, 0.5553], ["N", 0.0, 0.5, 0.5422], ["N", 0.1667, 0.8333, 0.5422], ["N", 0.0, 0.0, 0.5422], ["N", 0.1667, 0.3333, 0.5422], ["N", 0.3333, 0.6667, 0.5422], ["N", 0.3333, 0.1667, 0.5422], ["N", 0.5, 0.5, 0.5422], ["N", 0.6667, 0.8333, 0.5422], ["N", 0.5, 0.0, 0.5422], ["N", 0.6667, 0.3333, 0.5422], ["N", 0.8333, 0.6667, 0.5422], ["N", 0.8333, 0.1667, 0.5422], ["Ga", 0.0, 0.5, 0.4994], ["Ga", 0.1667, 0.8333, 0.4994], ["Ga", 0.0, 0.0, 0.4994], ["Ga", 0.1667, 0.3333, 0.4994], ["Ga", 0.3333, 0.6667, 0.4994], ["Ga", 0.3333, 0.1667, 0.4994], ["Ga", 0.5, 0.5, 0.4994], ["Ga", 0.6667, 0.8333, 0.4994], ["Ga", 0.5, 0.0, 0.4994], ["Ga", 0.6667, 0.3333, 0.4994], ["Ga", 0.8333, 0.6667, 0.4994], ["Ga", 0.8333, 0.1667, 0.4994], ["N", 0.1667, 0.6667, 0.4854], ["N", 0.3333, 1.0, 0.4854], ["N", 0.1667, 0.1667, 0.4854], ["N", 0.3333, 0.5, 0.4854], ["N", 0.5, 0.8333, 0.4854], ["N", 0.5, 0.3333, 0.4854], ["N", 0.6667, 0.6667, 0.4854], ["N", 0.8333, 1.0, 0.4854], ["N", 0.6667, 0.1667, 0.4854], ["N", 0.8333, 0.5, 0.4854], ["N", 0.0, 0.8333, 0.4854], ["N", 1.0, 0.3333, 0.4854], ["Ga", 0.1667, 0.6667, 0.4427], ["Ga", 0.3333, 1.0, 0.4427], ["Ga", 0.1667, 0.1667, 0.4427], ["Ga", 0.3333, 0.5, 0.4427], ["Ga", 0.5, 0.8333, 0.4427], ["Ga", 0.5, 0.3333, 0.4427], ["Ga", 0.6667, 0.6667, 0.4427], ["Ga", 0.8333, 1.0, 0.4427], ["Ga", 0.6667, 0.1667, 0.4427], ["Ga", 0.8333, 0.5, 0.4427], ["Ga", 0.0, 0.8333, 0.4427], ["Ga", 1.0, 0.3333, 0.4427], ["N", 0.0, 0.5, 0.4287], ["N", 0.1667, 0.8333, 0.4287], ["N", 0.0, 0.0, 0.4287], ["N", 0.1667, 0.3333, 0.4287], ["N", 0.3333, 0.6667, 0.4287], ["N", 0.3333, 0.1667, 0.4287], ["N", 0.5, 0.5, 0.4287], ["N", 0.6667, 0.8333, 0.4287], ["N", 0.5, 0.0, 0.4287], ["N", 0.6667, 0.3333, 0.4287], ["N", 0.8333, 0.6667, 0.4287], ["N", 0.8333, 0.1667, 0.4287], ["Ga", 0.0, 0.5, 0.386], ["Ga", 0.1667, 0.8333, 0.386], ["Ga", 0.0, 0.0, 0.386], ["Ga", 0.1667, 0.3333, 0.386], ["Ga", 0.3333, 0.6667, 0.386], ["Ga", 0.3333, 0.1667, 0.386], ["Ga", 0.5, 0.5, 0.386], ["Ga", 0.6667, 0.8333, 0.386], ["Ga", 0.5, 0.0, 0.386], ["Ga", 0.6667, 0.3333, 0.386], ["Ga", 0.8333, 0.6667, 0.386], ["Ga", 0.8333, 0.1667, 0.386], ["N", 0.1667, 0.6667, 0.372], ["N", 0.3333, 1.0, 0.372], ["N", 0.1667, 0.1667, 0.372], ["N", 0.3333, 0.5, 0.372], ["N", 0.5, 0.8333, 0.372], ["N", 0.5, 0.3333, 0.372], ["N", 0.6667, 0.6667, 0.372], ["N", 0.8333, 1.0, 0.372], ["N", 0.6667, 0.1667, 0.372], ["N", 0.8333, 0.5, 0.372], ["N", 0.0, 0.8333, 0.372], ["N", 1.0, 0.3333, 0.372], ["H", 0.3333, 1.0, 0.3497], ["H", 0.1667, 0.1667, 0.3497], ["H", 0.3333, 0.5, 0.3497], ["H", 0.5, 0.8333, 0.3497], ["H", 0.6667, 0.6667, 0.3497], ["H", 0.6667, 0.1667, 0.3497], ["H", 0.8333, 0.5, 0.3497], ["H", 0.0, 0.8333, 0.3497], ["H", 1.0, 0.3333, 0.3497], ["Ga", 0.0015, 0.4977, 0.0001], ["Ga", 0.1647, 0.8341, 0.998], ["Ga", 0.0049, 0.0027, 0.0036], ["Ga", 0.1681, 0.3315, 0.0021], ["Ga", 0.3324, 0.6687, 0.0081], ["Ga", 0.3332, 0.1683, 0.9978], ["Ga", 0.4985, 0.5024, 0.9986], ["Ga", 0.6743, 0.8392, 0.0], ["Ga", 0.4963, 0.0018, 0.9968], ["Ga", 0.6666, 0.3432, 0.9972], ["Ga", 0.8351, 0.6702, 0.9994], ["Ga", 0.8281, 0.1671, 0.001], ["N", 0.1656, 0.6684, 0.0145], ["N", 0.3314, 0.0004, 0.0125], ["N", 0.1726, 0.1693, 0.0156], ["N", 0.3348, 0.5026, 0.0146], ["N", 0.5025, 0.8372, 0.0127], ["N", 0.4987, 0.3366, 0.0128], ["N", 0.6659, 0.6676, 0.0132], ["N", 0.8353, 0.0042, 0.0152], ["N", 0.6593, 0.1703, 0.0128], ["N", 0.8352, 0.5022, 0.013], ["N", 0.0004, 0.8305, 0.015], ["N", 0.0006, 0.3322, 0.0146], ["Ga", 0.1643, 0.6671, 0.0576], ["Ga", 0.333, 0.0004, 0.0556], ["Ga", 0.1684, 0.1668, 0.0575], ["Ga", 0.3341, 0.4987, 0.0578], ["Ga", 0.5027, 0.8366, 0.0571], ["Ga", 0.4999, 0.3331, 0.0558], ["Ga", 0.6668, 0.6664, 0.0562], ["Ga", 0.8339, 0.001, 0.0573], ["Ga", 0.6651, 0.1677, 0.0558], ["Ga", 0.8328, 0.4998, 0.0561], ["Ga", 0.0001, 0.832, 0.057], ["Ga", 0.9998, 0.333, 0.057], ["N", 0.0, 0.5, 0.0707], ["N", 0.1667, 0.8333, 0.0707], ["N", 0.0, 0.0, 0.0707], ["N", 0.1667, 0.3333, 0.0707], ["N", 0.3333, 0.6667, 0.0707], ["N", 0.3333, 0.1667, 0.0707], ["N", 0.5, 0.5, 0.0707], ["N", 0.6667, 0.8333, 0.0707], ["N", 0.5, 0.0, 0.0707], ["N", 0.6667, 0.3333, 0.0707], ["N", 0.8333, 0.6667, 0.0707], ["N", 0.8333, 0.1667, 0.0707], ["Ga", 0.0, 0.5, 0.1135], ["Ga", 0.1667, 0.8333, 0.1135], ["Ga", 0.0, 0.0, 0.1135], ["Ga", 0.1667, 0.3333, 0.1135], ["Ga", 0.3333, 0.6667, 0.1135], ["Ga", 0.3333, 0.1667, 0.1135], ["Ga", 0.5, 0.5, 0.1135], ["Ga", 0.6667, 0.8333, 0.1135], ["Ga", 0.5, 0.0, 0.1135], ["Ga", 0.6667, 0.3333, 0.1135], ["Ga", 0.8333, 0.6667, 0.1135], ["Ga", 0.8333, 0.1667, 0.1135], ["N", 0.1667, 0.6667, 0.1274], ["N", 0.3333, 1.0, 0.1274], ["N", 0.1667, 0.1667, 0.1274], ["N", 0.3333, 0.5, 0.1274], ["N", 0.5, 0.8333, 0.1274], ["N", 0.5, 0.3333, 0.1274], ["N", 0.6667, 0.6667, 0.1274], ["N", 0.8333, 1.0, 0.1274], ["N", 0.6667, 0.1667, 0.1274], ["N", 0.8333, 0.5, 0.1274], ["N", 0.0, 0.8333, 0.1274], ["N", 1.0, 0.3333, 0.1274], ["Ga", 0.1667, 0.6667, 0.1702], ["Ga", 0.3333, 1.0, 0.1702], ["Ga", 0.1667, 0.1667, 0.1702], ["Ga", 0.3333, 0.5, 0.1702], ["Ga", 0.5, 0.8333, 0.1702], ["Ga", 0.5, 0.3333, 0.1702], ["Ga", 0.6667, 0.6667, 0.1702], ["Ga", 0.8333, 1.0, 0.1702], ["Ga", 0.6667, 0.1667, 0.1702], ["Ga", 0.8333, 0.5, 0.1702], ["Ga", 0.0, 0.8333, 0.1702], ["Ga", 1.0, 0.3333, 0.1702], ["N", 0.0, 0.5, 0.1842], ["N", 0.1667, 0.8333, 0.1842], ["N", 0.0, 0.0, 0.1842], ["N", 0.1667, 0.3333, 0.1842], ["N", 0.3333, 0.6667, 0.1842], ["N", 0.3333, 0.1667, 0.1842], ["N", 0.5, 0.5, 0.1842], ["N", 0.6667, 0.8333, 0.1842], ["N", 0.5, 0.0, 0.1842], ["N", 0.6667, 0.3333, 0.1842], ["N", 0.8333, 0.6667, 0.1842], ["N", 0.8333, 0.1667, 0.1842], ["Ga", 0.0, 0.5, 0.2269], ["Ga", 0.1667, 0.8333, 0.2269], ["Ga", 0.0, 0.0, 0.2269], ["Ga", 0.1667, 0.3333, 0.2269], ["Ga", 0.3333, 0.6667, 0.2269], ["Ga", 0.3333, 0.1667, 0.2269], ["Ga", 0.5, 0.5, 0.2269], ["Ga", 0.6667, 0.8333, 0.2269], ["Ga", 0.5, 0.0, 0.2269], ["Ga", 0.6667, 0.3333, 0.2269], ["Ga", 0.8333, 0.6667, 0.2269], ["Ga", 0.8333, 0.1667, 0.2269], ["N", 0.1667, 0.6667, 0.2409], ["N", 0.3333, 1.0, 0.2409], ["N", 0.1667, 0.1667, 0.2409], ["N", 0.3333, 0.5, 0.2409], ["N", 0.5, 0.8333, 0.2409], ["N", 0.5, 0.3333, 0.2409], ["N", 0.6667, 0.6667, 0.2409], ["N", 0.8333, 1.0, 0.2409], ["N", 0.6667, 0.1667, 0.2409], ["N", 0.8333, 0.5, 0.2409], ["N", 0.0, 0.8333, 0.2409], ["N", 1.0, 0.3333, 0.2409], ["H", 0.3333, 1.0, 0.2632], ["H", 0.1667, 0.1667, 0.2632], ["H", 0.3333, 0.5, 0.2632], ["H", 0.5, 0.8333, 0.2632], ["H", 0.6667, 0.6667, 0.2632], ["H", 0.6667, 0.1667, 0.2632], ["H", 0.8333, 0.5, 0.2632], ["H", 0.0, 0.8333, 0.2632], ["H", 1.0, 0.3333, 0.2632], ["Hf", 0.1421, 0.0165, 0.6781], ["Y", 0.0077, 0.224, 0.6815], ["Y", 0.0015, 0.6053, 0.7911], ["O", 0.9599, 0.8282, 0.7], ["Hf", 0.8816, 0.9045, 0.9365], ["O", 0.8029, 0.1489, 0.7733], ["Y", 0.0683, 0.8819, 0.7456], ["Y", 0.4729, 0.5781, 0.8645], ["Hf", 0.4726, 0.5736, 0.744], ["O", 0.9423, 0.6806, 0.8457], ["O", 0.3424, 0.1754, 0.9568], ["O", 0.1456, 0.635, 0.693], ["O", 0.4994, 0.4723, 0.6495], ["O", 0.2497, 0.042, 0.7744], ["O", 0.701, 0.6906, 0.8516], ["O", 0.9278, 0.9572, 0.8617], ["Y", 0.3365, 0.8468, 0.6818], ["O", 0.4736, 0.1853, 0.8166], ["O", 0.9438, 0.0855, 0.916], ["O", 0.0263, 0.9934, 0.965], ["O", 0.198, 0.2224, 0.8439], ["O", 0.8107, 0.5178, 0.7058], ["O", 0.6767, 0.8203, 0.6562], ["O", 0.4493, 0.3574, 0.7485], ["Y", 0.6237, 0.0031, 0.7466], ["O", 0.9446, 0.7903, 0.787], ["Y", 0.3887, 0.7185, 0.7972], ["O", 0.63, 0.7941, 0.7422], ["Y", 0.1887, 0.7132, 0.855], ["O", 0.029, 0.5047, 0.8322], ["O", 0.5552, 0.8041, 0.8741], ["O", 0.1979, 0.3698, 0.6541], ["O", 0.1883, 0.3302, 0.9625], ["Y", 0.9857, 0.1787, 0.7518], ["Y", 0.1337, 0.3892, 0.8192], ["O", 0.2262, 0.9878, 0.8411], ["Hf", 0.3175, 0.3203, 0.9321], ["O", 0.7146, 0.7359, 0.9121], ["Y", 0.7654, 0.8569, 0.6984], ["O", 0.3474, 0.8455, 0.9004], ["O", 0.1675, 0.8159, 0.9582], ["Hf", 0.5196, 0.9812, 0.8735], ["O", 0.5701, 0.5783, 0.7013], ["Hf", 0.6485, 0.4637, 0.6761], ["O", 0.1167, 0.132, 0.7084], ["O", 0.8502, 0.3212, 0.9091], ["O", 0.8574, 0.9676, 0.8074], ["Hf", 0.0717, 0.1695, 0.881], ["O", 0.8316, 0.6773, 0.9584], ["O", 0.681, 0.0554, 0.8425], ["Hf", 0.9113, 0.4052, 0.8696], ["Hf", 0.984, 0.6692, 0.6881], ["Hf", 0.7677, 0.8077, 0.7769], ["O", 0.1307, 0.2146, 0.7885], ["Hf", 0.1541, 0.5489, 0.7338], ["O", 0.4862, 0.1309, 0.8934], ["Y", 0.001, 0.6402, 0.932], ["O", 0.9926, 0.0279, 0.6542], ["O", 0.6075, 0.7795, 0.8074], ["O", 0.8142, 0.1825, 0.962], ["O", 0.1424, 0.8298, 0.6557], ["O", 0.7774, 0.4368, 0.7901], ["Hf", 0.7237, 0.8991, 0.8416], ["O", 0.6658, 0.3282, 0.6496], ["Y", 0.5364, 0.8343, 0.9281], ["Y", 0.3899, 0.2133, 0.8615], ["O", 0.666, 0.3797, 0.9562], ["O", 0.5933, 0.2023, 0.7575], ["Y", 0.283, 0.9861, 0.9265], ["O", 0.3031, 0.5836, 0.8397], ["Y", 0.004, 0.3096, 0.9374], ["O", 0.5699, 0.293, 0.7017], ["O", 0.2415, 0.1506, 0.9015], ["O", 0.9046, 0.9446, 0.7472], ["Y", 0.4095, 0.1412, 0.731], ["O", 0.8468, 0.2083, 0.6516], ["O", 0.6993, 0.8606, 0.9602], ["O", 0.6623, 0.5985, 0.7678], ["O", 0.7338, 0.3506, 0.8481], ["O", 0.1822, 0.3488, 0.9055], ["O", 0.398, 0.8809, 0.8395], ["O", 0.3627, 0.6777, 0.6543], ["O", 0.3054, 0.4933, 0.7135], ["Y", 0.6581, 0.1925, 0.9327], ["O", 0.9884, 0.2746, 0.8594], ["Y", 0.7108, 0.5144, 0.8276], ["O", 0.0236, 0.497, 0.9606], ["Hf", 0.6607, 0.5426, 0.9314], ["O", 0.4979, 0.0057, 0.7106], ["O", 0.0629, 0.5805, 0.8911], ["Y", 0.3635, 0.3077, 0.7922], ["O", 0.0123, 0.8462, 0.9111], ["O", 0.4866, 0.9887, 0.9562], ["O", 0.4958, 0.9957, 0.6514], ["O", 0.4847, 0.4999, 0.9576], ["O", 0.4915, 0.9563, 0.7855], ["Hf", 0.3769, 0.5242, 0.6732], ["Y", 0.657, 0.1556, 0.6783], ["O", 0.3026, 0.1385, 0.6538], ["Y", 0.6839, 0.4258, 0.7468], ["O", 0.4825, 0.4369, 0.9025], ["Hf", 0.873, 0.7476, 0.8777], ["O", 0.2348, 0.9506, 0.7094], ["O", 0.3547, 0.6864, 0.7482], ["O", 0.7895, 0.0682, 0.7066], ["O", 0.0968, 0.477, 0.7758], ["O", 0.374, 0.5072, 0.7839], ["O", 0.2077, 0.7656, 0.8026], ["O", 0.6526, 0.0191, 0.908], ["O", 0.0242, 0.3493, 0.7201], ["Hf", 0.3414, 0.9772, 0.8066], ["O", 0.0438, 0.6645, 0.7418], ["Y", 0.0657, 0.0141, 0.8168], ["Y", 0.6851, 0.204, 0.8042], ["O", 0.8031, 0.5596, 0.901], ["O", 0.8366, 0.6221, 0.6541], ["O", 0.4848, 0.4211, 0.8359]]}, "structure_after_r2scan": {"lattice_angstrom": [[9.567, 5.524, 0.0], [-9.567, 5.524, 0.0], [0.0, 0.0, 45.779]], "sites_fractional": [["Ga", 0.0001, 0.4977, 0.6059], ["Ga", 0.1625, 0.8352, 0.615], ["Ga", 0.9953, 0.0034, 0.614], ["Ga", 0.1726, 0.3358, 0.6136], ["Ga", 0.3402, 0.6693, 0.6139], ["Ga", 0.3311, 0.1631, 0.615], ["Ga", 0.5021, 0.4953, 0.6098], ["Ga", 0.6674, 0.8312, 0.6175], ["Ga", 0.4982, 0.9971, 0.6122], ["Ga", 0.6646, 0.3279, 0.6107], ["Ga", 0.8333, 0.663, 0.6147], ["Ga", 0.8312, 0.1668, 0.6131], ["N", 0.169, 0.6687, 0.6007], ["N", 0.3292, 0.9961, 0.5992], ["N", 0.1662, 0.1675, 0.5994], ["N", 0.3359, 0.5022, 0.5987], ["N", 0.5034, 0.832, 0.5993], ["N", 0.4965, 0.3259, 0.5978], ["N", 0.6699, 0.6659, 0.5997], ["N", 0.8291, 0.999, 0.5996], ["N", 0.6653, 0.1631, 0.5978], ["N", 0.8337, 0.4985, 0.598], ["N", 0.9963, 0.8335, 0.6004], ["N", 0.004, 0.3327, 0.5987], ["Ga", 0.1694, 0.6695, 0.5563], ["Ga", 0.3329, 0.0001, 0.5568], ["Ga", 0.1668, 0.1665, 0.5569], ["Ga", 0.3333, 0.5003, 0.5562], ["Ga", 0.5019, 0.8336, 0.5569], ["Ga", 0.4984, 0.3312, 0.5558], ["Ga", 0.668, 0.6682, 0.557], ["Ga", 0.832, 0.9989, 0.5571], ["Ga", 0.6663, 0.1655, 0.5559], ["Ga", 0.8318, 0.5004, 0.5553], ["Ga", 0.9993, 0.8337, 0.5572], ["Ga", 0.0005, 0.3311, 0.5556], ["N", 0.0, 0.5, 0.5422], ["N", 0.1667, 0.8333, 0.5422], ["N", 0.0, 0.0, 0.5422], ["N", 0.1667, 0.3333, 0.5422], ["N", 0.3333, 0.6667, 0.5422], ["N", 0.3333, 0.1667, 0.5422], ["N", 0.5, 0.5, 0.5422], ["N", 0.6667, 0.8333, 0.5422], ["N", 0.5, 0.0, 0.5422], ["N", 0.6667, 0.3333, 0.5422], ["N", 0.8333, 0.6667, 0.5422], ["N", 0.8333, 0.1667, 0.5422], ["Ga", 0.0, 0.5, 0.4994], ["Ga", 0.1667, 0.8333, 0.4994], ["Ga", 0.0, 0.0, 0.4994], ["Ga", 0.1667, 0.3333, 0.4994], ["Ga", 0.3333, 0.6667, 0.4994], ["Ga", 0.3333, 0.1667, 0.4994], ["Ga", 0.5, 0.5, 0.4994], ["Ga", 0.6667, 0.8333, 0.4994], ["Ga", 0.5, 0.0, 0.4994], ["Ga", 0.6667, 0.3333, 0.4994], ["Ga", 0.8333, 0.6667, 0.4994], ["Ga", 0.8333, 0.1667, 0.4994], ["N", 0.1667, 0.6667, 0.4854], ["N", 0.3333, 1.0, 0.4854], ["N", 0.1667, 0.1667, 0.4854], ["N", 0.3333, 0.5, 0.4854], ["N", 0.5, 0.8333, 0.4854], ["N", 0.5, 0.3333, 0.4854], ["N", 0.6667, 0.6667, 0.4854], ["N", 0.8333, 1.0, 0.4854], ["N", 0.6667, 0.1667, 0.4854], ["N", 0.8333, 0.5, 0.4854], ["N", 0.0, 0.8333, 0.4854], ["N", 1.0, 0.3333, 0.4854], ["Ga", 0.1667, 0.6667, 0.4427], ["Ga", 0.3333, 1.0, 0.4427], ["Ga", 0.1667, 0.1667, 0.4427], ["Ga", 0.3333, 0.5, 0.4427], ["Ga", 0.5, 0.8333, 0.4427], ["Ga", 0.5, 0.3333, 0.4427], ["Ga", 0.6667, 0.6667, 0.4427], ["Ga", 0.8333, 1.0, 0.4427], ["Ga", 0.6667, 0.1667, 0.4427], ["Ga", 0.8333, 0.5, 0.4427], ["Ga", 0.0, 0.8333, 0.4427], ["Ga", 1.0, 0.3333, 0.4427], ["N", 0.0, 0.5, 0.4287], ["N", 0.1667, 0.8333, 0.4287], ["N", 0.0, 0.0, 0.4287], ["N", 0.1667, 0.3333, 0.4287], ["N", 0.3333, 0.6667, 0.4287], ["N", 0.3333, 0.1667, 0.4287], ["N", 0.5, 0.5, 0.4287], ["N", 0.6667, 0.8333, 0.4287], ["N", 0.5, 0.0, 0.4287], ["N", 0.6667, 0.3333, 0.4287], ["N", 0.8333, 0.6667, 0.4287], ["N", 0.8333, 0.1667, 0.4287], ["Ga", 0.0, 0.5, 0.386], ["Ga", 0.1667, 0.8333, 0.386], ["Ga", 0.0, 0.0, 0.386], ["Ga", 0.1667, 0.3333, 0.386], ["Ga", 0.3333, 0.6667, 0.386], ["Ga", 0.3333, 0.1667, 0.386], ["Ga", 0.5, 0.5, 0.386], ["Ga", 0.6667, 0.8333, 0.386], ["Ga", 0.5, 0.0, 0.386], ["Ga", 0.6667, 0.3333, 0.386], ["Ga", 0.8333, 0.6667, 0.386], ["Ga", 0.8333, 0.1667, 0.386], ["N", 0.1667, 0.6667, 0.372], ["N", 0.3333, 1.0, 0.372], ["N", 0.1667, 0.1667, 0.372], ["N", 0.3333, 0.5, 0.372], ["N", 0.5, 0.8333, 0.372], ["N", 0.5, 0.3333, 0.372], ["N", 0.6667, 0.6667, 0.372], ["N", 0.8333, 1.0, 0.372], ["N", 0.6667, 0.1667, 0.372], ["N", 0.8333, 0.5, 0.372], ["N", 0.0, 0.8333, 0.372], ["N", 1.0, 0.3333, 0.372], ["H", 0.3333, 1.0, 0.3497], ["H", 0.1667, 0.1667, 0.3497], ["H", 0.3333, 0.5, 0.3497], ["H", 0.5, 0.8333, 0.3497], ["H", 0.6667, 0.6667, 0.3497], ["H", 0.6667, 0.1667, 0.3497], ["H", 0.8333, 0.5, 0.3497], ["H", 0.0, 0.8333, 0.3497], ["H", 1.0, 0.3333, 0.3497], ["Ga", 0.0018, 0.4976, 0.9996], ["Ga", 0.1645, 0.8337, 0.9979], ["Ga", 0.0047, 0.0024, 0.0033], ["Ga", 0.1674, 0.3309, 0.0015], ["Ga", 0.332, 0.6682, 0.0078], ["Ga", 0.3332, 0.168, 0.9977], ["Ga", 0.4984, 0.5019, 0.9984], ["Ga", 0.6745, 0.8392, 0.9998], ["Ga", 0.4961, 0.0014, 0.9966], ["Ga", 0.6663, 0.3426, 0.9968], ["Ga", 0.8349, 0.6697, 0.9992], ["Ga", 0.8284, 0.1672, 0.0004], ["N", 0.1655, 0.6682, 0.0145], ["N", 0.3314, 0.0002, 0.0125], ["N", 0.1727, 0.1692, 0.0154], ["N", 0.3343, 0.502, 0.0145], ["N", 0.5027, 0.8369, 0.0127], ["N", 0.4989, 0.3364, 0.0128], ["N", 0.6659, 0.6674, 0.0132], ["N", 0.8356, 0.0045, 0.0151], ["N", 0.6598, 0.1701, 0.0126], ["N", 0.8353, 0.5018, 0.0129], ["N", 0.0001, 0.8304, 0.0149], ["N", 0.0007, 0.3321, 0.0145], ["Ga", 0.1642, 0.6671, 0.0573], ["Ga", 0.333, 0.0004, 0.0554], ["Ga", 0.1684, 0.1669, 0.0572], ["Ga", 0.3339, 0.4985, 0.0575], ["Ga", 0.5027, 0.8366, 0.0568], ["Ga", 0.4999, 0.3331, 0.0556], ["Ga", 0.6668, 0.6664, 0.056], ["Ga", 0.8339, 0.0012, 0.057], ["Ga", 0.665, 0.1678, 0.0555], ["Ga", 0.8328, 0.4998, 0.0558], ["Ga", 0.9999, 0.8319, 0.0568], ["Ga", 0.9998, 0.3329, 0.0567], ["N", 0.0, 0.5, 0.0707], ["N", 0.1667, 0.8333, 0.0707], ["N", 0.0, 0.0, 0.0707], ["N", 0.1667, 0.3333, 0.0707], ["N", 0.3333, 0.6667, 0.0707], ["N", 0.3333, 0.1667, 0.0707], ["N", 0.5, 0.5, 0.0707], ["N", 0.6667, 0.8333, 0.0707], ["N", 0.5, 0.0, 0.0707], ["N", 0.6667, 0.3333, 0.0707], ["N", 0.8333, 0.6667, 0.0707], ["N", 0.8333, 0.1667, 0.0707], ["Ga", 0.0, 0.5, 0.1135], ["Ga", 0.1667, 0.8333, 0.1135], ["Ga", 0.0, 0.0, 0.1135], ["Ga", 0.1667, 0.3333, 0.1135], ["Ga", 0.3333, 0.6667, 0.1135], ["Ga", 0.3333, 0.1667, 0.1135], ["Ga", 0.5, 0.5, 0.1135], ["Ga", 0.6667, 0.8333, 0.1135], ["Ga", 0.5, 0.0, 0.1135], ["Ga", 0.6667, 0.3333, 0.1135], ["Ga", 0.8333, 0.6667, 0.1135], ["Ga", 0.8333, 0.1667, 0.1135], ["N", 0.1667, 0.6667, 0.1274], ["N", 0.3333, 1.0, 0.1274], ["N", 0.1667, 0.1667, 0.1274], ["N", 0.3333, 0.5, 0.1274], ["N", 0.5, 0.8333, 0.1274], ["N", 0.5, 0.3333, 0.1274], ["N", 0.6667, 0.6667, 0.1274], ["N", 0.8333, 1.0, 0.1274], ["N", 0.6667, 0.1667, 0.1274], ["N", 0.8333, 0.5, 0.1274], ["N", 0.0, 0.8333, 0.1274], ["N", 1.0, 0.3333, 0.1274], ["Ga", 0.1667, 0.6667, 0.1702], ["Ga", 0.3333, 1.0, 0.1702], ["Ga", 0.1667, 0.1667, 0.1702], ["Ga", 0.3333, 0.5, 0.1702], ["Ga", 0.5, 0.8333, 0.1702], ["Ga", 0.5, 0.3333, 0.1702], ["Ga", 0.6667, 0.6667, 0.1702], ["Ga", 0.8333, 1.0, 0.1702], ["Ga", 0.6667, 0.1667, 0.1702], ["Ga", 0.8333, 0.5, 0.1702], ["Ga", 0.0, 0.8333, 0.1702], ["Ga", 1.0, 0.3333, 0.1702], ["N", 0.0, 0.5, 0.1842], ["N", 0.1667, 0.8333, 0.1842], ["N", 0.0, 0.0, 0.1842], ["N", 0.1667, 0.3333, 0.1842], ["N", 0.3333, 0.6667, 0.1842], ["N", 0.3333, 0.1667, 0.1842], ["N", 0.5, 0.5, 0.1842], ["N", 0.6667, 0.8333, 0.1842], ["N", 0.5, 0.0, 0.1842], ["N", 0.6667, 0.3333, 0.1842], ["N", 0.8333, 0.6667, 0.1842], ["N", 0.8333, 0.1667, 0.1842], ["Ga", 0.0, 0.5, 0.2269], ["Ga", 0.1667, 0.8333, 0.2269], ["Ga", 0.0, 0.0, 0.2269], ["Ga", 0.1667, 0.3333, 0.2269], ["Ga", 0.3333, 0.6667, 0.2269], ["Ga", 0.3333, 0.1667, 0.2269], ["Ga", 0.5, 0.5, 0.2269], ["Ga", 0.6667, 0.8333, 0.2269], ["Ga", 0.5, 0.0, 0.2269], ["Ga", 0.6667, 0.3333, 0.2269], ["Ga", 0.8333, 0.6667, 0.2269], ["Ga", 0.8333, 0.1667, 0.2269], ["N", 0.1667, 0.6667, 0.2409], ["N", 0.3333, 1.0, 0.2409], ["N", 0.1667, 0.1667, 0.2409], ["N", 0.3333, 0.5, 0.2409], ["N", 0.5, 0.8333, 0.2409], ["N", 0.5, 0.3333, 0.2409], ["N", 0.6667, 0.6667, 0.2409], ["N", 0.8333, 1.0, 0.2409], ["N", 0.6667, 0.1667, 0.2409], ["N", 0.8333, 0.5, 0.2409], ["N", 0.0, 0.8333, 0.2409], ["N", 1.0, 0.3333, 0.2409], ["H", 0.3333, 1.0, 0.2632], ["H", 0.1667, 0.1667, 0.2632], ["H", 0.3333, 0.5, 0.2632], ["H", 0.5, 0.8333, 0.2632], ["H", 0.6667, 0.6667, 0.2632], ["H", 0.6667, 0.1667, 0.2632], ["H", 0.8333, 0.5, 0.2632], ["H", 0.0, 0.8333, 0.2632], ["H", 1.0, 0.3333, 0.2632], ["Hf", 0.1386, 0.0128, 0.6783], ["Y", 0.0016, 0.2171, 0.6817], ["Y", 0.9956, 0.5975, 0.7902], ["O", 0.9561, 0.8261, 0.6998], ["Hf", 0.8817, 0.9047, 0.9362], ["O", 0.7958, 0.1413, 0.7741], ["Y", 0.061, 0.8764, 0.7459], ["Y", 0.4661, 0.5729, 0.8643], ["Hf", 0.4615, 0.5644, 0.7446], ["O", 0.9377, 0.6784, 0.8457], ["O", 0.3417, 0.1738, 0.9569], ["O", 0.1391, 0.6283, 0.6922], ["O", 0.495, 0.4695, 0.6497], ["O", 0.2412, 0.036, 0.775], ["O", 0.6956, 0.6866, 0.852], ["O", 0.9228, 0.9541, 0.8618], ["Y", 0.3319, 0.8423, 0.6824], ["O", 0.4665, 0.1784, 0.8171], ["O", 0.9443, 0.0858, 0.9158], ["O", 0.0243, 0.9941, 0.9648], ["O", 0.1962, 0.2155, 0.8434], ["O", 0.8032, 0.5193, 0.7066], ["O", 0.6743, 0.8176, 0.6566], ["O", 0.4399, 0.3493, 0.7491], ["Y", 0.6173, 0.9991, 0.7471], ["O", 0.9331, 0.7777, 0.7864], ["Y", 0.3821, 0.713, 0.7974], ["O", 0.621, 0.7865, 0.7425], ["Y", 0.1804, 0.7105, 0.8541], ["O", 0.0227, 0.5003, 0.8314], ["O", 0.5501, 0.7997, 0.8742], ["O", 0.192, 0.3652, 0.6541], ["O", 0.1855, 0.3282, 0.962], ["Y", 0.9781, 0.1733, 0.7521], ["Y", 0.128, 0.3847, 0.8185], ["O", 0.2186, 0.9764, 0.8418], ["Hf", 0.3156, 0.3173, 0.9319], ["O", 0.7106, 0.7339, 0.9124], ["Y", 0.7599, 0.8512, 0.6994], ["O", 0.3467, 0.8427, 0.9012], ["O", 0.1649, 0.8141, 0.9583], ["Hf", 0.515, 0.9754, 0.8734], ["O", 0.5591, 0.5692, 0.7018], ["Hf", 0.6427, 0.4597, 0.6767], ["O", 0.113, 0.1273, 0.7086], ["O", 0.8469, 0.3196, 0.9086], ["O", 0.8514, 0.9578, 0.8073], ["Hf", 0.0707, 0.1678, 0.8806], ["O", 0.8298, 0.6753, 0.9584], ["O", 0.6763, 0.0506, 0.8424], ["Hf", 0.9072, 0.4027, 0.869], ["Hf", 0.9787, 0.6651, 0.6885], ["Hf", 0.7588, 0.8001, 0.777], ["O", 0.1209, 0.2063, 0.7888], ["Hf", 0.146, 0.541, 0.7333], ["O", 0.4837, 0.1264, 0.8934], ["Y", 0.9997, 0.6386, 0.9315], ["O", 0.9918, 0.0261, 0.654], ["O", 0.5996, 0.772, 0.8078], ["O", 0.8157, 0.1833, 0.9615], ["O", 0.1403, 0.8274, 0.6558], ["O", 0.7708, 0.4313, 0.7898], ["Hf", 0.7187, 0.8941, 0.8415], ["O", 0.6601, 0.324, 0.6501], ["Y", 0.5365, 0.8309, 0.9273], ["Y", 0.3894, 0.2114, 0.8618], ["O", 0.6645, 0.3774, 0.9562], ["O", 0.5865, 0.1964, 0.7579], ["Y", 0.2827, 0.9835, 0.9264], ["O", 0.2965, 0.5784, 0.8397], ["Y", 0.0034, 0.3105, 0.9363], ["O", 0.5651, 0.2904, 0.7024], ["O", 0.2391, 0.1474, 0.9016], ["O", 0.8962, 0.9375, 0.7471], ["Y", 0.4028, 0.1359, 0.7315], ["O", 0.8415, 0.2046, 0.6519], ["O", 0.6994, 0.8609, 0.9601], ["O", 0.6493, 0.5896, 0.769], ["O", 0.7296, 0.3503, 0.8476], ["O", 0.1835, 0.3483, 0.9047], ["O", 0.393, 0.8744, 0.8393], ["O", 0.3591, 0.6727, 0.6547], ["O", 0.2947, 0.483, 0.7136], ["Y", 0.6562, 0.1895, 0.9321], ["O", 0.9872, 0.273, 0.8593], ["Y", 0.7071, 0.5146, 0.8268], ["O", 0.0251, 0.4974, 0.9603], ["Hf", 0.6586, 0.5408, 0.9313], ["O", 0.4928, 0.0025, 0.7108], ["O", 0.0594, 0.577, 0.8906], ["Y", 0.3541, 0.2999, 0.7931], ["O", 0.0084, 0.8432, 0.9112], ["O", 0.4861, 0.9875, 0.9562], ["O", 0.4914, 0.9914, 0.6518], ["O", 0.4831, 0.4992, 0.9577], ["O", 0.483, 0.9486, 0.7854], ["Hf", 0.3701, 0.5175, 0.6737], ["Y", 0.6518, 0.1516, 0.6789], ["O", 0.3006, 0.1366, 0.6541], ["Y", 0.6745, 0.4203, 0.7471], ["O", 0.4809, 0.4333, 0.9025], ["Hf", 0.8683, 0.7448, 0.8777], ["O", 0.2288, 0.9441, 0.7098], ["O", 0.3457, 0.6773, 0.748], ["O", 0.785, 0.0625, 0.7071], ["O", 0.0868, 0.4664, 0.7748], ["O", 0.361, 0.4974, 0.7841], ["O", 0.2007, 0.7596, 0.8021], ["O", 0.652, 0.0171, 0.9075], ["O", 0.0147, 0.3416, 0.7197], ["Hf", 0.3353, 0.9715, 0.8068], ["O", 0.0391, 0.6598, 0.7409], ["Y", 0.0598, 0.0066, 0.817], ["Y", 0.6793, 0.2009, 0.8045], ["O", 0.7997, 0.5572, 0.9009], ["O", 0.8334, 0.6175, 0.6542], ["O", 0.4812, 0.4181, 0.8359]]}, "definitions": "The barrier for holes is the channel's valence edge less the insulator's, and that for electrons is the insulator's conduction edge less the channel's. By our own rule, the glass's valence edge passes over one filled level for every 20 anions, which in oxides usually puts it 0.2 to 0.7 eV under the highest, and with nitrogen can put it further. Its conduction edge passes over up to as many empty levels that are spread over fewer than ten atoms.", "run_times": ["r²SCAN and HSE06 on the channel's crystal (4 atoms): 11 s on 16 vCPUs (Intel Xeon).", "melt, quench and vibrations of the glass with PET-MAD, 6 runs (100 atoms): 817 to 2,435 s each on 4 vCPUs (AMD EPYC, Intel Xeon).", "r²SCAN relaxation of the glass in the DFT code, 6 runs (100 atoms): 162 to 617 s each on 16 vCPUs (AMD EPYC, Intel Xeon).", "levels of the glass in the DFT code, once with HSE06 and twice with dielectric-dependent PBE0, 6 runs (100 atoms): 438 to 1,400 s each on 16 vCPUs (AMD EPYC, Intel Xeon).", "melt and quench of the insulator on the channel with PET-MAD, 10 runs (285 atoms): 632 to 1,278 s each on 16 vCPUs (AMD EPYC, Intel Xeon).", "r²SCAN relaxation of the stack in the DFT code, 10 runs (375 atoms): 491 to 1,582 s each on 16 vCPUs (AMD EPYC, Intel Xeon)."]}